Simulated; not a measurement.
{"formula": "BaP3NO11", "space_group": "P2_1/c", "property": "electric field gradients and quadrupole couplings", "method": {"name": "r²SCAN", "program": "dft", "known_error": "In our tests on 74 crystals, 83 quadrupole couplings of various elements lay typically 10% from the measured ones, and within 25% four times in five, though small ones can be far off."}, "notes": ["The gradients are for atoms at rest. Vzz is the tensor's principal value of largest size. A coupling is the size of eQVzz/h, for the isotope's tabulated quadrupole moment Q (Stone, IAEA, INDC(NDS)-0833, 2021). A site's number counts its element's sites in the structure's order.", "The remaining notes are on the crystal's structure and ground state.", "The gap in r²SCAN is typically 20 to 30% too narrow, by our tests."], "caution": "Some of these results are doubtful; see the notes after them.", "structure": {"cell": {"a": 7.173, "b": 12.666, "c": 12.541, "beta": 113.88}, "sites": [["Ba", "4e", 0.1312, 0.0568, 0.369], ["P", "4e", 0.1534, 0.6722, 0.6643], ["P", "4e", 0.0838, 0.6395, 0.4247], ["P", "4e", 0.3082, 0.6723, 0.0575], ["N", "4e", 0.3015, 0.2727, 0.603], ["O", "4e", 0.0338, 0.2366, 0.8654], ["O", "4e", 0.1514, 0.1531, 0.1483], ["O", "4e", 0.1237, 0.5984, 0.5503], ["O", "4e", 0.168, 0.5826, 0.0498], ["O", "4e", 0.2365, 0.6031, 0.7672], ["O", "4e", 0.1567, 0.5687, 0.3569], ["O", "4e", 0.2693, 0.1826, 0.6079], ["O", "4e", 0.1841, 0.7478, 0.9455], ["O", "4e", 0.3351, 0.7506, 0.1635], ["O", "4e", 0.4134, 0.1724, 0.0838], ["O", "4e", 0.4896, 0.1476, 0.4408]], "relaxed_in": "r²SCAN", "starting_structure": "a calculated one from the Materials Project"}, "values": {"sites": {"Ba": {"Vzz_1e21_V_per_m2": -6.32, "asymmetry": 0.53, "isotope": "137Ba", "quadrupole_coupling_size_MHz": 36.1, "highest_NQR_line_MHz": 18.9}, "P1": {"Vzz_1e21_V_per_m2": -9.63, "asymmetry": 0.58}, "P2": {"Vzz_1e21_V_per_m2": -6.2, "asymmetry": 0.48}, "P3": {"Vzz_1e21_V_per_m2": -8.0, "asymmetry": 0.86}, "N": {"Vzz_1e21_V_per_m2": 1.29, "asymmetry": 0.34, "Vzz_axis": "at 72° to its shortest bond (to O)", "isotope": "14N", "quadrupole_coupling_size_MHz": 0.637, "highest_NQR_line_MHz": 0.533}, "O1": {"Vzz_1e21_V_per_m2": 7.72, "asymmetry": 0.16, "isotope": "17O", "quadrupole_coupling_size_MHz": 4.78, "highest_NQR_line_MHz": 1.43}, "O2": {"Vzz_1e21_V_per_m2": 15.3, "asymmetry": 0.9, "isotope": "17O", "quadrupole_coupling_size_MHz": 9.5, "highest_NQR_line_MHz": 2.55}, "O3": {"Vzz_1e21_V_per_m2": 12.7, "asymmetry": 0.49, "isotope": "17O", "quadrupole_coupling_size_MHz": 7.86, "highest_NQR_line_MHz": 2.26}, "O4": {"Vzz_1e21_V_per_m2": 8.04, "asymmetry": 0.27, "isotope": "17O", "quadrupole_coupling_size_MHz": 4.98, "highest_NQR_line_MHz": 1.47}, "O5": {"Vzz_1e21_V_per_m2": 8.0, "asymmetry": 0.23, "isotope": "17O", "quadrupole_coupling_size_MHz": 4.95, "highest_NQR_line_MHz": 1.47}, "O6": {"Vzz_1e21_V_per_m2": 7.39, "asymmetry": 0.2, "isotope": "17O", "quadrupole_coupling_size_MHz": 4.57, "highest_NQR_line_MHz": 1.36}, "O7": {"Vzz_1e21_V_per_m2": 17.4, "asymmetry": 0.96, "isotope": "17O", "quadrupole_coupling_size_MHz": 10.8, "highest_NQR_line_MHz": 2.86}, "O8": {"Vzz_1e21_V_per_m2": 13.7, "asymmetry": 0.3, "isotope": "17O", "quadrupole_coupling_size_MHz": 8.48, "highest_NQR_line_MHz": 2.5}, "O9": {"Vzz_1e21_V_per_m2": 12.5, "asymmetry": 0.62, "isotope": "17O", "quadrupole_coupling_size_MHz": 7.71, "highest_NQR_line_MHz": 2.17}, "O10": {"Vzz_1e21_V_per_m2": -17.0, "asymmetry": 0.85, "isotope": "17O", "quadrupole_coupling_size_MHz": 10.5, "highest_NQR_line_MHz": 2.85}, "O11": {"Vzz_1e21_V_per_m2": 8.03, "asymmetry": 0.24, "isotope": "17O", "quadrupole_coupling_size_MHz": 4.97, "highest_NQR_line_MHz": 1.48}}}, "ground_state": {"method": "r²SCAN", "program": "dft", "energy_above_hull_meV_per_atom": 41, "magnetic_order": "none"}, "notes_on_the_results": {"notes": ["By Löwdin's projections, N's p orbital along the axis of Vzz holds 1.05 electrons, and the two across it 1.03 each on average. These counts move charge from anions to cations, so they compare only between sites with like neighbours, and to about 0.03 electron. In our tests an imbalance of under 0.2 electron followed the gradient poorly.", "Where the asymmetry is near 1, Vzz's sign and axis say little.", "The remaining notes are on the crystal's structure and ground state.", "The crystal's relaxation moved far from the starting structure."]}, "run_times": {"this_property": ["r²SCAN single point with electric field gradients (64 atoms, 54 k-points): 31 s on 16 vCPUs (AMD EPYC).", "r²SCAN single point (64 atoms, 54 k-points): 76 s on 16 vCPUs (Intel Xeon).", "Together these used 29 vCPU-minutes."]}}